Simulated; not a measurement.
{"material": "amorphous Si₃N₄", "defect": "Ce in place of Si", "method": "These results are calculated by density functional theory, in the hybrid HSE06 unless a key names another functional. The film is modelled by 6 periodic cells, with no surface, which were chosen from 32 for a low energy, a wide gap and few dangling bonds. First learned NEP potentials quenched them from the melt at about 20 K/ps and a chosen density, with springs against gas molecules, and the learned PET-MAD-S 1.6 annealed those. r²SCAN then aged each by keeping whichever of over 100 local disturbances lowered it, and r²SCAN+rVV10 relaxed it to zero stress. Plain r²SCAN then relaxed its atoms once more. Each site is a random Si atom of a cell. The film only relaxes about the defect, and isn't melted or annealed with it, so an impurity that was there during growth may be bonded otherwise. Our plane-wave PAW DFT code relaxed each charge at fixed volume and spin, first in r²SCAN (500 eV) from distorted starts and from the neighbouring charges' structures, and then in HSE06 (450 eV) from the best of those, at Γ. Spin–orbit coupling and zero-point motion are left out. Charged cells have Kumagai and Oba's correction, and vertical levels that of Gake et al., both in our own code, with the film's dielectric constants from perturbation theory in r²SCAN, at Γ in one to three of its cells.", "known_error": "In our tests, mostly on vacancies, H and main-group guests in oxides and nitrides, a site's thermodynamic level in HSE06 moved by 0.05 eV in VASP at the same structures (root mean square), by 0.2 in a cell four times as large, and by 0.2 with 60% more starts, which moved a mean of six sites by 0.1. Most hardly moved, and a few by 1 eV or more. Those starts moved HSE06's vertical levels by 0.4 eV, and formation energies in both HSE06 and r²SCAN by 0.2, apart from two sites in Si₃N₄. Where we compared them, HSE06's gaps of such cells lay from about 1.5 eV under measured ones (SiO₂ and AlN) to about 1 over (Nb₂O₅), so whether a level near an edge is in a real film's gap isn't settled.", "check_against_measurements": "We found no measured level of an identified defect in an amorphous nitride. In HSE06, eleven vertical levels in amorphous oxides were 0.9 eV from measured absorption, photoemission and detrapping energies (root mean square), which misses our bar of 0.6, though an absorption also has the attraction that these leave out. The error in a change was 1.2 eV, against 2.1 for predicting none. HSE06's thermodynamic levels in two silicate glasses failed against redox potentials in melts: under 80% of pairs were in order, and changes were worse than predicting none. A melt compensates each charge and these cells don't, and the errors follow the defect's charge, by about 1 eV for each unit.", "definitions": "A level is the Fermi level at which two relaxed charges are equal in energy, whatever barrier lies between them. A vertical level keeps the atoms of its first charge, and has no attraction between electron and hole. Each method's edges are its own highest filled and lowest empty levels of the same cell with nothing added. They can be tail states, and they and the film's own traps can lie on the miscoordinated atoms that a fast quench leaves. U is the level at which a charge gains an electron less that at which it loses one. It is given only at sites where every carrier is on or beside the defect, and the spin on the Ce changes in both steps with no bond between anions made or broken, so its mean needn't be the difference of the mean levels. A carrier counts as spread if under about half of it lies in a sphere of 15 atoms' volume. So small a cell can't hold a shallow, hydrogen-like state. A state with no unpaired electron is spin-restricted. Each method has its own state of each charge, which is the lowest that it found, except that one with a spread carrier has to be 0.7 eV lower to count, and one with a carrier trapped elsewhere 0.5 eV. Charges that weren't tried can be lower, as the film itself can trap further carriers. A bond is any contact within 0.45 Å of the covalent radii's sum that no third atom bridges at over 80°. Formation energies have the Fermi level at the method's own valence edge, and exchange atoms with fcc Ce and Si. They leave out what the glass itself gained, where undoing the defect shows a gain. If the Ce held all the change, its formal valence would be the charge plus 4. An atom's spin or share is that in its Voronoi cell.", "charges_tried": ["+1", "0", "−1"], "site": "2 of 6", "place_angstrom": [6.38, 4.36, 9.57], "bonds_of_the_Si_that_was_there_in_r2scan": "N at 1.69, N at 1.71, N at 1.74, N at 1.79 Å", "the_host_cells_atoms_by_number_of_bonds_in_r2scan": {"N": {"2": 1, "3": 60, "4": 3}, "Si": {"4": 46, "5": 2}}, "structure_before_relaxing_made_from_the_r2scan_host": {"lattice_angstrom": [[10.619, -0.158, -0.106], [-0.158, 10.69, -0.141], [-0.106, -0.141, 10.479]], "positions_angstrom": {"N1": [0.55, 4.46, 7.62], "N2": [4.6, 6.64, 1.6], "N3": [0.06, 0.04, 9.48], "N4": [8.17, 7.61, 5.54], "N5": [5.01, 1.41, 7.91], "N6": [9.99, 6.92, 7.73], "N7": [3.79, 0.19, 2.84], "N8": [1.54, 6.43, 2.78], "N9": [5.34, 2.45, 2.53], "N10": [9.63, 4.79, 9.61], "N11": [8.57, 9.39, 0.23], "N12": [2.85, 2.61, 3.83], "N13": [8.96, 4.4, 1.33], "N14": [6.06, 8.9, 1.23], "N15": [9.39, 5.34, 3.94], "N16": [0.97, 1.73, 7.36], "N17": [8.9, 1.53, 7.37], "N18": [7.3, 2.91, 9.3], "N19": [1.65, 4.62, 5.12], "N20": [2.07, 8.1, 8.61], "N21": [0.48, 9.07, 1.73], "N22": [0.34, 3.34, 2.8], "N23": [2.88, 5.61, 7.9], "N24": [4.03, 3.67, 6.18], "N25": [1.42, 6.94, 6.08], "N26": [4.28, 9.87, 5.14], "N27": [3.47, 9.45, 0.34], "N28": [5.15, 1.53, 4.97], "N29": [1.36, 10.52, 4.1], "N30": [-0.05, 8.21, 4.43], "N31": [8.09, 2.64, 3.16], "N32": [10.11, 2.69, 4.92], "N33": [9.4, 1.93, 0.3], "N34": [3.03, 3.09, 8.62], "N35": [6.72, 2.96, 6.47], "N36": [8.3, 8.12, 2.8], "N37": [1.63, 1.11, 1.49], "N38": [6.93, 7.29, 7.66], "N39": [3.98, 5.3, 3.74], "N40": [2.85, 8.22, 4.15], "N41": [4.43, 7.19, 9.51], "N42": [4.89, 9.41, 8.45], "N43": [5.58, 4.73, 8.1], "N44": [5.77, 7.71, 4.06], "N45": [2.2, 6.57, 0.4], "N46": [4.1, 1.62, 0.25], "N47": [9.72, 0.06, 5.54], "N48": [6.36, 5.55, 5.37], "N49": [7.35, 0.08, 9.34], "N50": [6.81, -0.2, 6.52], "N51": [6.74, 5.3, 2.7], "N52": [0.83, 9.57, 6.78], "N53": [9.88, 0.44, 2.74], "N54": [7.0, 0.95, 1.13], "N55": [2.98, 3.95, 1.55], "N56": [4.83, 7.48, 6.45], "N57": [7.17, 5.92, -0.07], "N58": [9.87, 6.99, 0.83], "N59": [8.34, 4.55, 7.32], "N60": [5.41, 4.22, 0.36], "N61": [8.78, 9.35, 7.65], "N62": [2.68, 0.18, 8.81], "N63": [6.59, 10.54, 3.47], "N64": [0.72, 2.88, 10.04], "Si65": [0.19, 9.79, 5.16], "Si66": [4.62, 8.1, 0.63], "Si67": [0.58, 10.62, 2.52], "Si68": [3.36, 0.32, 1.18], "Si69": [1.91, 2.86, 2.38], "Si70": [5.16, 2.37, 6.41], "Si71": [6.01, 0.01, 8.06], "Si72": [3.22, 4.07, 4.69], "Si73": [8.54, 7.73, 7.23], "Si74": [5.89, 0.03, 5.09], "Si75": [6.84, 1.52, 2.72], "Si76": [4.31, 8.19, 5.04], "Si77": [7.69, 1.59, 10.31], "Si78": [8.51, -0.06, 6.72], "Si79": [5.98, 5.63, 1.19], "Si80": [5.6, 5.83, 3.87], "Si81": [3.21, 9.35, 9.07], "Si82": [0.13, 4.29, 4.31], "Si83": [1.45, 7.29, 4.33], "Si84": [6.7, 8.83, 2.92], "Si85": [3.69, 1.57, 9.02], "Si86": [9.71, 1.98, 3.33], "Si87": [8.93, 9.93, 9.21], "Si88": [9.95, 3.58, 0.15], "Si89": [8.23, 4.39, 2.87], "Si90": [1.65, 5.39, 6.66], "Si91": [4.47, 3.08, 1.15], "Si92": [3.94, 4.32, 7.79], "Si93": [1.3, 3.11, 8.44], "Si94": [10.22, 1.64, 6.21], "Si95": [6.99, 10.07, 0.37], "Si96": [4.25, 1.71, 3.57], "Si97": [9.39, 8.5, 1.46], "Si98": [3.05, 5.73, 2.02], "Si99": [9.09, 7.19, 4.14], "Si100": [6.51, 7.19, 5.89], "Si101": [0.37, 1.46, 0.15], "Si102": [1.14, 0.17, 8.07], "Si103": [8.85, 5.76, 0.32], "Si104": [7.93, 2.86, 7.65], "Si105": [2.77, 6.66, 9.3], "Si106": [0.94, 7.31, 1.36], "Si107": [5.31, 7.75, 8.09], "Si108": [6.71, 4.64, 6.7], "Si109": [2.96, 9.94, 4.0], "Si110": [0.9, 7.96, 7.35], "Si111": [9.78, 5.19, 8.0], "Ce112": [6.38, 4.36, 9.57]}}, "gap_in_hse06_ev": 4.48, "gap_in_r2scan_ev": 3.59, "levels": [{"charges": "+1/0", "above_valence_edge_in_hse06_ev": 0.8, "below_conduction_edge_in_hse06_ev": 3.68, "above_valence_edge_in_r2scan_ev": 0.27, "notes_on_hse06": ["Here a carrier lies mainly on the film's atoms beyond the defect's first neighbours at charge +1, in a trap that the film has anyway or that the defect made."]}, {"charges": "0/−1", "above_valence_edge_in_hse06_ev": 2.84, "below_conduction_edge_in_hse06_ev": 1.64, "above_valence_edge_in_r2scan_ev": 2.59}], "vertical_levels": [{"from_charge": "0", "to_charge": "−1", "above_valence_edge_in_hse06_ev": 3.61, "below_conduction_edge_in_hse06_ev": 0.87}, {"from_charge": "−1", "to_charge": "0", "above_valence_edge_in_hse06_ev": 2.11, "below_conduction_edge_in_hse06_ev": 2.37}], "states_in_hse06": [{"charge": "+1", "unpaired_electrons": 1, "carriers": "some trapped elsewhere in the film", "lowest_of_the_charges_tried_at_fermi_levels": "below 0.80 eV", "formation_energy_in_r2scan_ev": 1.18, "correction_included_in_hse06_ev": 0.47, "bonds_of_the_added_Ce": "N at 2.05, N at 2.13, N at 2.22, N at 2.48, N at 2.59, N at 2.63, N at 2.73, N at 3.09 Å", "atoms_with_most_spin": [{"atom": "N53", "spin": 0.69, "from_the_added_atom_angstrom": 6.8, "bonds": "Si at 1.71, Si at 1.72 Å"}, {"atom": "N33", "spin": 0.15, "from_the_added_atom_angstrom": 4.6, "bonds": "Si at 1.70, Si at 1.72, Si at 1.90 Å"}], "unpaired_electrons_tried_in_either_method": [1], "starts": {"HSE06": 3, "r²SCAN": 9}, "largest_force_ev_per_angstrom": 0.01, "relaxed_positions_of_atoms_that_moved_over_0.15_angstrom": {"N10": [9.39, 4.98, 9.61], "N17": [8.93, 1.46, 7.23], "N18": [7.87, 2.79, 9.38], "N24": [3.91, 3.54, 6.16], "N33": [9.43, 1.75, 0.63], "N43": [5.44, 4.72, 7.8], "N57": [7.31, 6.46, 0.48], "N58": [10.03, 7.02, 1.03], "N60": [5.53, 4.33, 0.42], "N64": [0.38, 2.9, 9.87], "Si77": [7.78, 1.43, 10.38], "Si79": [6.02, 5.69, 1.34], "Si88": [9.52, 3.5, -0.1], "Si103": [8.94, 5.88, 0.57], "Si106": [1.07, 7.38, 1.42], "Si108": [6.66, 4.49, 6.55], "Ce112": [6.77, 5.01, 9.33]}}, {"charge": "0", "unpaired_electrons": 0, "lowest_of_the_charges_tried_at_fermi_levels": "above 0.80 eV and below 2.84 eV", "formation_energy_in_r2scan_ev": 1.46, "bonds_of_the_added_Ce": "N at 2.06, N at 2.17, N at 2.21, N at 2.28, N at 2.57, N at 2.63, N at 2.80, N at 3.14 Å", "unpaired_electrons_tried_in_either_method": [0], "starts": {"HSE06": 1, "r²SCAN": 6}, "largest_force_ev_per_angstrom": 0.037, "relaxed_positions_of_atoms_that_moved_over_0.15_angstrom": {"N10": [9.36, 4.89, 9.62], "N18": [7.3, 2.72, 9.19], "N24": [3.89, 3.54, 6.13], "N35": [6.69, 2.83, 6.36], "N43": [5.44, 4.74, 7.74], "N57": [7.3, 6.46, 0.46], "N58": [10.03, 7.06, 0.94], "N60": [5.51, 4.35, 0.43], "N64": [0.59, 2.95, 10.01], "Si79": [6.02, 5.7, 1.34], "Si88": [9.78, 3.59, 0.11], "Si103": [8.91, 5.92, 0.56], "Si106": [1.07, 7.4, 1.41], "Si108": [6.66, 4.49, 6.51], "Ce112": [6.75, 4.94, 9.32]}}, {"charge": "−1", "unpaired_electrons": 1, "carriers": "on or beside the defect", "lowest_of_the_charges_tried_at_fermi_levels": "above 2.84 eV", "formation_energy_in_r2scan_ev": 4.04, "correction_included_in_hse06_ev": -0.07, "bonds_of_the_added_Ce": "N at 2.16, N at 2.28, N at 2.28, N at 2.34, N at 2.59, N at 2.63, N at 2.83, N at 3.18 Å", "atoms_with_most_spin": [{"atom": "Ce112", "spin": 0.93}], "unpaired_electrons_tried_in_either_method": [1], "starts": {"HSE06": 1, "r²SCAN": 7}, "largest_force_ev_per_angstrom": 0.015, "relaxed_positions_of_atoms_that_moved_over_0.15_angstrom": {"N10": [9.4, 4.91, 9.63], "N18": [7.32, 2.68, 9.17], "N24": [3.83, 3.51, 6.14], "N35": [6.67, 2.84, 6.36], "N43": [5.39, 4.81, 7.66], "N51": [6.71, 5.21, 2.81], "N57": [7.31, 6.54, 0.55], "N58": [10.03, 7.06, 0.95], "N60": [5.49, 4.36, 0.47], "N64": [0.58, 2.95, 10.0], "Si79": [6.04, 5.71, 1.33], "Si88": [9.78, 3.6, 0.1], "Si103": [8.88, 5.93, 0.57], "Si106": [1.06, 7.39, 1.42], "Si108": [6.63, 4.51, 6.52], "Ce112": [6.79, 4.95, 9.31]}}]}